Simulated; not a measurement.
{"material": "amorphous SiO₂/largely crystalline HfO₂ with an oxide layer of 75% Eu and 25% La", "family": "dipole layers between amorphous silica and largely crystalline hafnia", "design": {"dopant": "Eu", "codopant": "La", "share": 25}, "added_cations_1e14_per_cm2": {"Eu": 5.44, "La": 1.81}, "method": "Learned potentials made this structure. NEP89 quenched the two films, and PET-MAD relaxed them, and then, with every mass set to 25 u, melted the middle of the stack at 5000 K, held it at 3200 K for 4.5 ps, cooled it to 1400 K in 9 ps and then to 100 K, and relaxed it. r²SCAN in VASP at 420 eV (PAW, Γ point, dipole correction) then relaxed it for up to 12 steps, towards 0.12 eV/Å. Atoms tagged 0 stayed where the potentials put them, and those tagged 2 moved as one body. A threshold shift is the vacuum step of a blank, which is the same stack with a layer of HfO₂, less this stack's. The learned potential is poor for open 4f shells, so it melted Y in place of Eu, and only the DFT relaxation tells the two apart. There Eu is trivalent, with its 4f electrons held in the core, so their levels are left out of the gap. Our DFT code has no PAW file of Eu, Gd or Yb with 4f in the core, so VASP calculated these cells. The undoped ones are our DFT code's.", "check_against_measurements": "This method missed its check: for six elements, differences between mean shifts were 0.32 V off, where 0.25 was allowed and predicting no change gives 0.44. That supports a large change's direction, and not its size. The other quantities are unchecked. No measured shift was compared for Eu.", "limits": "There is no silicon channel, gate metal or fixed charge, and the layer was put at the interface by hand. The potentials have no explicit long-range electrostatics. PET-MAD's energies favour large dipoles more than r²SCAN's do, so it probably exaggerates differences between layers. The slab's free faces can set its gap. The melt's height is fixed by an assumed volume for each oxide, which the added thickness mostly repeats.", "note": "This is one small glass. Its step scatters from glass to glass by 0.6 to 1.2 V, depending on the layer, so only the mean of many is a prediction. A state's shares are of its weight inside VASP's PAW spheres, and another division would give other shares.", "zero_of_the_shifts": "The blank only adds HfO₂ to HfO₂, which should shift nothing, yet its vacuum step lies 0.26 ± 0.05 V from that of the stack with no layer, for an unknown cause. So the zero of these shifts is unsure by about that much, and those from the blank were mostly more negative than the measured ones.", "threshold_shift_of_all_cells_V": {"mean": -0.453, "standard_error": 0.068, "cells": 128, "mean_from_the_stack_with_no_layer": -0.188}, "r2SCAN": {"vacuum_step_hafnia_less_silica_eV": -1.374, "slab_gap_eV": 4.492, "highest_filled_state_shares": {"Si": 0.0, "O": 0.92, "Hf": 0.04, "Eu": 0.04, "La": 0.01}, "lowest_empty_state_shares": {"Si": 0.0, "O": 0.14, "Hf": 0.86, "Eu": 0.0, "La": 0.0}, "threshold_shift_V": -0.708, "largest_force_left_eV_per_angstrom": 0.462, "dopants": {"Eu": {"effective_coordination_number": 5.28, "oxygen_bond_angstrom": 2.306, "share_of_its_oxygens_on_Si": 0.52, "share_of_its_oxygens_on_Hf": 0.61}, "La": {"effective_coordination_number": 4.9, "oxygen_bond_angstrom": 2.385, "share_of_its_oxygens_on_Si": 0.67, "share_of_its_oxygens_on_Hf": 0.44}}, "Si_O_Si_bridges": 39, "oxygens_on_one_Si": 18, "O_O_bonds": 0}, "structure_from_the_learned_potentials": {"cell_angstrom": [10.5, 10.5, 29.0], "elements": "Si Si Si O O Si O Si O O O O O Si O Si O Si O O O Si O O Si O O O O O Si Si Si O Si Si O Si O O O O Si O Si O O O O O Si Si O O O Si Si O O O Si O O Si O O O O O O O O Hf O O O Hf O O O O O O O O O O O Hf Hf O O O O Hf O Hf Hf Hf Hf Hf O O O O Hf O Hf O Hf Hf O O O O Hf O O Hf O Hf Hf Hf O O Hf Hf O Hf Hf O O O O Hf O O O O O O O O O Eu O O O Eu O La La O O O O O Eu Eu O Eu O Eu O", "tags": "10000010011110101010001000001111110011000001101000111111111011110110100012221221221222211111122111212121121212221121112221122111221221211122122111111111111111111111", "positions_angstrom": [[3.281, 4.859, 11.092], [4.351, 6.326, 8.64], [2.448, 8.462, 7.791], [2.838, 4.144, 5.951], [7.627, 9.33, 5.094], [5.653, 1.527, 7.541], [5.021, 0.888, 8.915], [7.677, 0.293, 5.788], [6.146, 0.677, 6.221], [8.517, 4.015, 13.829], [9.204, 6.856, 12.048], [3.989, 6.082, 10.214], [6.706, 7.801, 11.747], [7.079, 5.138, 5.894], [9.485, 10.028, 11.691], [1.261, 4.443, 6.201], [2.253, 4.116, 10.063], [0.442, 7.311, 6.142], [4.946, 9.019, 10.174], [1.574, 8.473, 6.408], [0.241, 3.421, 5.4], [9.214, 2.897, 5.716], [7.433, 6.102, 14.727], [8.537, 1.519, 5.057], [8.112, 7.9, 5.724], [5.745, 7.101, 8.482], [7.882, 7.853, 7.344], [10.353, 6.924, 7.593], [10.109, 3.77, 10.109], [1.331, 10.184, 12.667], [0.138, 7.517, 9.068], [8.946, 10.002, 10.173], [7.794, 6.624, 11.358], [0.528, 6.18, 9.928], [7.291, 6.694, 8.334], [4.309, 4.074, 6.63], [7.366, 9.753, 10.139], [10.281, 0.218, 12.925], [3.362, 9.729, 8.139], [4.557, 2.524, 6.942], [8.149, 4.062, 5.332], [8.451, 0.153, 7.206], [8.473, 1.536, 8.074], [9.632, 8.683, 9.528], [4.094, 10.2, 9.498], [7.405, 5.312, 7.485], [1.518, 8.377, 9.102], [3.285, 7.091, 7.706], [7.002, 2.208, 8.144], [9.685, 7.836, 5.289], [6.228, 9.239, 11.169], [8.884, 5.332, 14.771], [8.035, 6.578, 9.729], [3.658, 0.944, 13.218], [8.948, 4.489, 16.176], [8.772, 10.138, 15.559], [3.81, 7.879, 14.126], [9.154, 0.977, 9.47], [4.753, 6.592, 13.94], [4.376, 4.826, 8.064], [2.928, 10.3, 12.353], [4.41, 3.824, 11.754], [3.524, 8.814, 12.768], [0.805, 4.56, 9.444], [0.984, 4.418, 7.821], [3.178, 0.224, 10.764], [7.005, 2.32, 11.253], [9.368, 2.627, 7.314], [9.301, 0.973, 16.375], [7.318, 6.586, 5.159], [1.026, 5.926, 5.563], [5.529, 4.662, 5.704], [1.202, 9.839, 19.749], [3.809, 6.454, 22.12], [6.296, 1.207, 23.88], [3.809, 9.953, 22.122], [6.642, 2.949, 19.763], [6.338, 6.454, 21.923], [1.091, 6.45, 21.944], [2.707, 6.224, 18.564], [6.295, 4.705, 23.877], [3.496, 1.2, 23.94], [5.194, 1.274, 20.233], [8.736, 8.201, 23.943], [1.05, 4.7, 23.9], [6.296, 8.21, 23.873], [9.065, 2.947, 22.128], [7.727, 1.244, 20.063], [6.418, 10.014, 19.822], [3.765, 8.175, 18.814], [5.164, 8.199, 20.343], [0.337, 4.719, 20.143], [10.283, 9.885, 18.323], [6.338, 9.961, 21.919], [2.348, 6.451, 23.523], [7.631, 8.224, 20.085], [1.149, 6.589, 19.81], [5.372, 1.956, 12.098], [10.183, 1.198, 22.423], [9.114, 1.147, 18.534], [7.589, 9.952, 23.508], [4.843, 9.924, 18.469], [1.092, 9.952, 21.942], [7.708, 4.717, 19.896], [5.132, 4.824, 20.115], [2.347, 2.949, 23.523], [9.942, 1.758, 12.994], [10.18, 4.698, 22.425], [4.984, 5.035, 16.363], [7.588, 6.451, 23.51], [2.347, 9.951, 23.524], [9.065, 9.949, 22.126], [10.331, 8.172, 20.251], [10.448, 1.116, 20.278], [6.34, 2.95, 21.92], [1.248, 2.768, 19.771], [5.319, 2.981, 18.25], [7.865, 2.734, 17.941], [7.588, 2.948, 23.509], [3.496, 8.201, 23.939], [4.927, 4.703, 22.404], [4.227, 4.773, 18.18], [6.564, 6.474, 19.794], [1.093, 2.945, 21.941], [3.811, 2.952, 22.124], [8.883, 8.305, 18.519], [4.021, 1.411, 18.373], [2.182, 9.041, 17.912], [4.926, 8.205, 22.401], [4.928, 1.203, 22.403], [2.421, 8.214, 20.306], [1.052, 8.202, 23.9], [8.734, 4.698, 23.941], [8.921, 8.7, 16.329], [10.181, 8.201, 22.425], [10.429, 6.75, 18.128], [10.442, 2.774, 18.328], [7.31, 0.195, 15.122], [1.052, 1.202, 23.9], [8.738, 1.197, 23.942], [7.726, 6.646, 18.005], [9.066, 6.45, 22.131], [3.495, 4.702, 23.938], [4.651, 8.696, 15.291], [6.026, 6.893, 16.142], [10.207, 6.246, 14.622], [9.871, 9.902, 14.317], [5.178, 6.782, 18.243], [7.954, 2.557, 15.572], [2.407, 5.523, 12.262], [0.837, 7.021, 12.598], [0.798, 8.031, 16.255], [2.288, 7.574, 14.616], [5.962, 2.523, 13.936], [5.869, 10.397, 12.243], [7.706, 10.004, 18.254], [2.814, 3.329, 18.626], [9.211, 4.702, 18.286], [5.916, 4.863, 13.433], [4.035, 1.198, 16.468], [8.836, 3.242, 11.719], [7.194, 5.18, 11.756], [5.079, 0.361, 14.886], [2.381, 0.972, 19.532]]}, "structure_after_r2SCAN": {"cell_angstrom": [10.5, 10.5, 29.0], "elements": "Si Si Si O O Si O Si O O O O O Si O Si O Si O O O Si O O Si O O O O O Si Si Si O Si Si O Si O O O O Si O Si O O O O O Si Si O O O Si Si O O O Si O O Si O O O O O O O O Hf O O O Hf O O O O O O O O O O O Hf Hf O O O O Hf O Hf Hf Hf Hf Hf O O O O Hf O Hf O Hf Hf O O O O Hf O O Hf O Hf Hf Hf O O Hf Hf O Hf Hf O O O O Hf O O O O O O O O O Eu O O O Eu O La La O O O O O Eu Eu O Eu O Eu O", "tags": "10000010011110101010001000001111110011000001101000111111111011110110100012221221221222211111122111212121121212221121112221122111221221211122122111111111111111111111", "positions_angstrom": [[3.266, 4.937, 11.081], [4.351, 6.326, 8.64], [2.448, 8.462, 7.791], [2.838, 4.144, 5.951], [7.627, 9.33, 5.094], [5.653, 1.527, 7.541], [4.989, 0.925, 8.908], [7.677, 0.293, 5.788], [6.146, 0.677, 6.221], [9.046, 4.474, 13.605], [9.138, 6.738, 12.023], [3.944, 6.155, 10.197], [6.748, 8.032, 11.776], [7.079, 5.138, 5.894], [9.455, 10.136, 11.682], [1.261, 4.443, 6.201], [2.197, 4.181, 10.128], [0.442, 7.311, 6.142], [4.86, 9.136, 10.249], [1.574, 8.473, 6.408], [0.241, 3.421, 5.4], [9.214, 2.897, 5.716], [7.284, 6.332, 14.448], [8.537, 1.519, 5.057], [8.112, 7.9, 5.724], [5.745, 7.101, 8.482], [7.882, 7.853, 7.344], [10.353, 6.924, 7.593], [10.101, 3.756, 10.032], [1.172, 10.962, 12.622], [0.115, 7.532, 9.071], [8.93, 10.04, 10.155], [7.647, 6.717, 11.42], [0.502, 6.188, 9.927], [7.291, 6.694, 8.334], [4.309, 4.074, 6.63], [7.336, 9.859, 10.072], [10.067, 0.505, 12.89], [3.362, 9.729, 8.139], [4.557, 2.524, 6.942], [8.149, 4.062, 5.332], [8.451, 0.153, 7.206], [8.473, 1.536, 8.074], [9.593, 8.658, 9.597], [4.012, 10.288, 9.504], [7.405, 5.312, 7.485], [1.488, 8.39, 9.086], [3.285, 7.091, 7.706], [7.002, 2.208, 8.144], [9.685, 7.836, 5.289], [6.198, 9.418, 11.146], [8.817, 5.747, 14.604], [7.936, 6.556, 9.786], [3.641, 1.378, 13.023], [8.713, 4.864, 15.983], [8.594, 10.402, 15.45], [3.614, 8.345, 14.106], [9.213, 0.971, 9.424], [4.718, 7.244, 13.778], [4.376, 4.826, 8.064], [2.738, 10.783, 12.264], [4.404, 3.913, 11.652], [3.207, 9.312, 12.824], [0.784, 4.579, 9.42], [0.984, 4.418, 7.821], [3.004, 0.393, 10.646], [6.962, 2.432, 10.949], [9.368, 2.627, 7.314], [9.162, 1.248, 16.206], [7.318, 6.586, 5.159], [1.026, 5.926, 5.563], [5.529, 4.662, 5.704], [1.082, 10.269, 19.509], [3.661, 6.883, 21.864], [6.148, 1.636, 23.623], [3.661, 10.382, 21.865], [6.511, 3.345, 19.519], [6.191, 6.883, 21.666], [0.944, 6.879, 21.687], [2.591, 6.667, 18.309], [6.148, 5.134, 23.62], [3.349, 1.629, 23.684], [5.048, 1.718, 19.992], [8.588, 8.631, 23.686], [0.903, 5.129, 23.643], [6.148, 8.639, 23.616], [8.918, 3.376, 21.871], [7.568, 1.625, 19.871], [6.271, 10.435, 19.586], [3.656, 8.608, 18.536], [5.008, 8.626, 20.081], [0.226, 5.142, 19.909], [10.142, 10.266, 18.12], [6.19, 10.39, 21.662], [2.2, 6.88, 23.266], [7.474, 8.638, 19.9], [1.05, 7.02, 19.569], [5.453, 2.168, 11.998], [10.036, 1.628, 22.166], [8.96, 1.559, 18.333], [7.441, 10.381, 23.251], [4.713, 10.391, 18.218], [0.945, 10.381, 21.685], [7.532, 5.13, 19.732], [4.96, 5.278, 19.853], [2.2, 3.378, 23.266], [9.368, 1.925, 13.068], [10.033, 5.128, 22.169], [4.831, 5.494, 16.02], [7.441, 6.88, 23.253], [2.2, 10.38, 23.267], [8.917, 10.379, 21.869], [10.211, 8.59, 20.039], [10.296, 1.544, 20.041], [6.193, 3.379, 21.663], [1.097, 3.197, 19.522], [5.173, 3.435, 18.006], [7.752, 3.137, 17.836], [7.441, 3.377, 23.252], [3.348, 8.63, 23.682], [4.779, 5.132, 22.147], [4.1, 5.214, 17.898], [6.408, 6.884, 19.577], [0.945, 3.374, 21.684], [3.664, 3.381, 21.867], [8.759, 8.705, 18.384], [3.844, 1.889, 18.195], [2.07, 9.535, 17.704], [4.778, 8.634, 22.145], [4.78, 1.632, 22.146], [2.301, 8.646, 20.036], [0.904, 8.631, 23.643], [8.587, 5.127, 23.684], [8.677, 8.963, 16.208], [10.034, 8.63, 22.168], [10.323, 7.207, 17.932], [10.343, 3.137, 18.052], [7.15, 0.392, 14.956], [0.904, 1.632, 23.643], [8.59, 1.627, 23.685], [7.609, 7.049, 17.853], [8.918, 6.88, 21.874], [3.347, 5.132, 23.681], [4.368, 9.134, 15.34], [6.07, 7.407, 15.946], [10.075, 6.768, 14.662], [9.78, 10.119, 14.271], [5.068, 7.174, 17.989], [8.133, 2.867, 15.029], [2.578, 5.632, 12.362], [0.784, 6.996, 12.641], [0.655, 8.541, 16.096], [2.154, 7.806, 14.54], [6.07, 2.854, 13.782], [5.845, 10.618, 12.172], [7.578, 10.394, 18.062], [2.68, 3.802, 18.425], [9.076, 5.1, 18.1], [5.348, 5.201, 13.527], [3.742, 1.72, 16.296], [8.617, 3.618, 11.552], [6.887, 5.356, 11.858], [4.922, 0.775, 14.85], [2.232, 1.429, 19.333]]}, "run_times": ["melt and quench of 2 cells with the learned potential PET-MAD, 64 runs (164 atoms): 1,841 to 7,386 s each on 4 vCPUs (AMD EPYC, Intel Xeon).", "r²SCAN relaxation in VASP, 128 runs (164 atoms): 1,684 to 7,032 s each on 16 vCPUs (AMD EPYC, Intel Xeon).", "HSE06 single point in VASP, 4 runs (164 atoms): 1,469 to 5,395 s each on 16 vCPUs (AMD EPYC, Intel Xeon)."]}